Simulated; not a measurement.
{"formula": "TiNb2Ga2", "space_group": "P4/mbm", "property": "plasma frequency and Fermi velocity", "method": {"name": "r²SCAN", "program": "The DFT code and BoltzTraP2 26.3.1", "known_error": "In our tests on 28 metals, its plasma frequencies missed the measured ones by 13% in the median and were mostly too high, most of all in the magnets Fe and FeSn, at 1.7 and 2.6 times the measured."}, "notes": ["BoltzTraP2 interpolated the bands from 138 irreducible k-points. The sums over the Fermi surface are at 300 K, without spin–orbit coupling. The plasma frequency is Drude's, unscreened. All electrons are taken to have one mean free path λ, which isn't calculated. Correlations that make electrons heavier are left out."], "values": {"plasma_frequency_eV": 3.71, "rms_fermi_velocity_1e5_m_per_s": 3.46, "resistivity_times_mean_free_path_1e-16_ohm_m2": 13.0, "lowest_plasma_frequency_eV": 3.0, "highest_plasma_frequency_eV": 4.83, "resistivity_times_mean_free_path_along_best_axis_1e-16_ohm_m2": 7.87, "resistivity_times_mean_free_path_along_worst_axis_1e-16_ohm_m2": 19.4}, "structure": {"cell": {"a": 6.872, "c": 3.514}, "sites": [["Ti", "2a", 0, 0, 0], ["Nb", "4h", 0.1735, 0.6735, 0.5], ["Ga", "4g", 0.3725, 0.8725, 0]], "relaxed_in": "r²SCAN", "starting_structure": "a calculated one from the Alexandria database"}, "ground_state": {"method": "r²SCAN", "program": "dft", "energy_above_hull_meV_per_atom": 27, "magnetic_order": "none"}, "notes_on_the_results": {"notes": ["The plasma frequency is 3.00 eV in the ab plane and 4.83 along c, with a root mean square of 3.71. On their own k-mesh, these sums have 0.73 states per eV and atom at the Fermi level.", "The resistivity times λ is 19.4 × 10⁻¹⁶ Ω m² in the ab plane and 7.87 along c, with a harmonic mean of 13.0."]}, "run_times": {"this_property": ["r²SCAN single point with band energies (10 atoms, 252 k-points, bands at 60 k-points): 20 s on 4 vCPUs (AMD EPYC).", "r²SCAN single point with band energies, 2 runs (10 atoms, 252 k-points): 9 s (bands at 138 k-points) and 13 s (bands at 320 k-points) on 16 vCPUs (AMD EPYC).", "BoltzTraP2, band interpolation and Boltzmann transport, 2 runs (10 atoms): 3 s (6 bands, 60 irreducible k-points) and 3 s (7 bands, 138 irreducible k-points) on 4 vCPUs (AMD EPYC).", "Together these used 7.6 vCPU-minutes."]}}